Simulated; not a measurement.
{"formula": "C16H16CdN6O8", "space_group": "P-1", "property": "effective masses", "method": {"name": "r²SCAN+rVV10 without spin–orbit coupling or phonons, as the bare bands' conductivity masses, averaged over each edge's carriers at 300 K", "program": "The DFT code and BoltzTraP2 26.3.1"}, "notes": ["A carrier's mass is the harmonic mean over directions.", "The distance to the next band is the least at one k-point, among the states within 0.1 eV of the edge.", "A density-of-states mass gives the effective density of states at 300 K, and can lie under the conductivity mass where a band isn't parabolic.", "Values are capped at 50 mₑ. A heavier mass is only rough, and the interpolation's noise can make it far too light.", "Coordinates of k are in the reciprocal axes of the conventional cell.", "The remaining notes are on the crystal's structure and ground state.", "The gap in r²SCAN+rVV10 is typically 20 to 30% too narrow, by our tests."], "caution": "Some of these results are doubtful; see the notes after them.", "values": {"electron_mass_mₑ": 8.7, "electron_masses_by_direction_mₑ": {"at 3° from a": 3.4, "at 8° from c": 33, "at 5° from the normal to the ac plane": "over 50"}, "electron_mass_within_layers_mₑ": 12, "electron_density_of_states_mass_mₑ": 11, "effective_density_of_conduction_states_at_300_K_per_cm3": 8.7e+20, "conduction_bottom_at": "zone-boundary point k = (0, 0, 0.5)", "distance_to_the_next_conduction_band_eV": 0.17, "hole_mass_mₑ": 25, "hole_masses_by_direction_mₑ": {"at 11° from [10−1]": 17, "at 20° from [1−11]": 30, "at 20° from [011]": 40}, "hole_mass_within_layers_mₑ": 23, "hole_density_of_states_mass_mₑ": 9.8, "effective_density_of_valence_states_at_300_K_per_cm3": 7.7e+20, "valence_top_at": "zone-boundary point k = (0.5, 0.5, 0.5)", "distance_to_the_next_valence_band_eV": 0.03}, "structure": {"cell": {"a": 7.107, "b": 7.577, "c": 8.949, "alpha": 80.71, "beta": 80.33, "gamma": 64.88}, "sites": [["Cd", "1a", 0, 0, 0], ["C", "2i", 0.0873, 0.6775, 0.7682], ["C", "2i", 0.1607, 0.4947, 0.7148], ["C", "2i", 0.2473, 0.5431, 0.9877], ["C", "2i", 0.281, 0.3303, 0.8052], ["C", "2i", 0.3243, 0.3564, 0.9441], ["C", "2i", 0.3537, 0.1215, 0.7753], ["C", "2i", 0.4598, 0.8347, 0.4795], ["C", "2i", 0.4625, 0.1524, 0.3756], ["O", "2i", 0.0204, 0.1733, 0.6005], ["O", "2i", 0.1983, 0.8523, 0.2036], ["O", "2i", 0.2729, 0.5787, 0.349], ["O", "2i", 0.3076, 0.0112, 0.8806], ["N", "2i", 0.1282, 0.7018, 0.9023], ["N", "2i", 0.1487, 0.7508, 0.3195], ["N", "2i", 0.4712, 0.0529, 0.648], ["H", "2i", 0.0069, 0.1903, 0.2983], ["H", "2i", 0.1215, 0.4843, 0.6057], ["H", "2i", 0.2818, 0.5677, 0.0938], ["H", "2i", 0.2889, 0.8986, 0.4939], ["H", "2i", 0.2918, 0.2234, 0.3859], ["H", "2i", 0.4195, 0.2319, 0.0163], ["H", "2i", 0.4742, 0.7762, 0.7218], ["H", "2i", 0.483, 0.3173, 0.5425]], "relaxed_in": "r²SCAN+rVV10", "starting_structure": "a measured one from the Crystallography Open Database"}, "ground_state": {"method": "r²SCAN+rVV10", "program": "dft", "energy_above_hull_meV_per_atom": 371, "magnetic_order": "none"}, "notes_on_the_results": {"notes": ["Electrons, whose edge lies at the zone-boundary point k = (0, 0, 0.5): 3.38 mₑ at 3° from a, 32.8 at 8° from c and 53 at 5° from the normal to the ac plane, with a harmonic mean of 8.69. Within the layers the mass runs from 6.95 mₑ at 6° from [11−1] to 41.7 at 24° from [1−1−1], with a harmonic mean of 11.9. Their density-of-states mass, with all bands and valleys, is 10.7 mₑ. At the edge's own wavevector, the next band lies 0.37 eV higher. Among the states within 0.1 eV of the edge, that vertical distance falls to about 0.17 eV."], "on_the_method": {"known_error": "We have no test on bands as narrow as its electrons' and holes', whose masses depend strongly on the functional, and whose real carriers often hop as small polarons."}}, "run_times": {"this_property": ["r²SCAN+rVV10 single point with band energies, 6 runs (47 atoms, 24 k-points): from 8 s (bands at 1 k-point) to 45 s (bands at 303 k-points) on 16 vCPUs (AMD EPYC), summing to 2.5 min.", "BoltzTraP2, band interpolation and Boltzmann transport (47 atoms, 5 bands, 339 irreducible k-points): 7 s on 4 vCPUs (Intel Xeon).", "Together these used 41 vCPU-minutes."]}}